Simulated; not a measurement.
{"formula": "InNpI6", "space_group": "C2", "property": "magnetic ground state among collinear orders", "method": {"name": "r²SCAN+rVV10", "program": "dft", "known_error": "On compounds of Ce, Yb and the actinides in our tests, it told rightly whether a magnet has a net moment or is an antiferromagnet in 29 of 41, and gave moments to 30 of 43 that have no magnetic order."}, "notes": ["The moments are spins alone, and a site's is that within a sphere whose radius is about 0.4 of its atom's shortest bond.", "The values with spin–orbit coupling rest on a further run, with no atom moved and the spins started along c. All the others leave it out. A small change in an actinide's spin doesn't show that the coupling matters little.", "A partly filled 5f shell has several states in r²SCAN, and a calculation can end in one that is up to 0.1 eV per atom above the lowest, with another gap and another ranking of the magnetic orders.", "The moments on neptunium are the spins alone, without the orbital moment, which opposes the spin and is usually as large or larger. The real moments on neptunium, and their order, may be quite different, or they may vanish.", "r²SCAN puts the filled 5f levels of neptunium too high and the empty ones too low, so the real gap may be much wider than r²SCAN's, as it was by 1.5 to 2 eV in our tests of three dioxides.", "With spin–orbit coupling a gap in r²SCAN+rVV10 is usually too narrow, so it needn't be nearer the real one than the gap without."], "caution": "Some of these results are doubtful; see the notes after them.", "values": {"magnetic_order": "antiferromagnetic", "kind_of_order_is_decided_in_this_method": true, "net_moment_μB_per_formula_unit": 0.0, "site_moments_μB": {"Np": [3.83, -3.83]}, "with_spin_orbit": {"sizes_of_spin_moments_μB": {"Np": 3.7}}, "without_it_on_the_same_k_points": {"sizes_of_spin_moments_μB": {"Np": 3.83}}, "list_of_orders": [{"order": "spins opposed in all of the Np–Np pairs at 7.35 Å, half at 7.47 Å and 1/4 at 7.54 Å", "energy_meV_per_magnetic_atom": -1.6}, {"order": "spins opposed in all of the Np–Np pairs at 7.35 Å, none at 7.47 Å and all at 7.54 Å", "energy_meV_per_magnetic_atom": -1.1}, {"order": "spins opposed in all of the Np–Np pairs at 7.35 Å, none at 7.47 Å and none at 7.54 Å", "energy_meV_per_magnetic_atom": -0.5}, {"order": "the ground state's order (spins opposed in none of the Np–Np pairs at 7.35 Å, all at 7.47 Å and half at 7.54 Å)", "energy_meV_per_magnetic_atom": -0.1}, {"order": "parallel spins", "energy_meV_per_magnetic_atom": 0}]}, "structure": {"cell": {"a": 7.48, "b": 13.081, "c": 7.348, "beta": 109.66}, "sites": [["In", "2a", 0, 0, 0], ["Np", "2a", 0, 0.3325, 0], ["I", "4c", 0.2402, 0.1576, 0.254], ["I", "4c", 0.2378, 1.0025, 0.7546], ["I", "4c", 0.2392, 0.842, 0.253]], "relaxed_in": "r²SCAN+rVV10", "starting_structure": "a calculated one from the Open Quantum Materials Database"}, "ground_state": {"method": "r²SCAN+rVV10", "program": "dft", "energy_above_hull_meV_per_atom": 25}, "notes_on_the_results": {"notes": ["By their coarse meshes of k-points, the list's energies can be several meV off.", "Spins are parallel out to 7.35 Å, and opposed in all of the Np–Np pairs at 7.48 Å and in half at 7.53 Å. The spins form alternating (110) layers, 6.2 Å apart. With its spins parallel, the net moment is 4.00 μB per formula unit, which counts the spin outside the spheres too.", "This is the lowest state found from eight collinear starts. The list's distances and energies, per Np, are from rougher runs with fewer k-points, on the structure relaxed from parallel spins. With the two compared states relaxed and with the full k-points, this state lies 2.3 meV per Np below parallel spins. The order that is lowest in the list ends 2.4 meV per Np above this one. The list leaves out further states, from +1.5 up.", "In its magnetic order, a distortion strains the crystal by up to 0.7% and shifts atoms by up to 0.03 Å, which is averaged out in the structure that is given."]}}